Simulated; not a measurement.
{"formula": "La6ZrO12", "space_group": "R-3", "property": "plasma frequency and Fermi velocity", "method": {"name": "r²SCAN", "program": "The DFT code and BoltzTraP2 26.3.1", "known_error": "In our tests on 28 metals, its plasma frequencies missed the measured ones by 13% in the median and were mostly too high, most of all in the magnets Fe and FeSn, at 1.7 and 2.6 times the measured."}, "notes": ["BoltzTraP2 interpolated the bands from 386 irreducible k-points. The sums over the Fermi surface are at 300 K, without spin–orbit coupling. The plasma frequency is Drude's, unscreened. All electrons are taken to have one mean free path λ, which isn't calculated. Correlations that make electrons heavier are left out.", "These are the figures of the magnetic order that is given, and can change much with that order.", "The remaining notes are on the crystal's structure and ground state.", "Without a U, r²SCAN can turn an insulating oxide or halide with moments into a metal.", "r²SCAN can give a metal moments that are too large, or that the real one lacks, and can choose the wrong order."], "values": {"plasma_frequency_eV": 0.58, "rms_fermi_velocity_1e5_m_per_s": 0.83, "resistivity_times_mean_free_path_1e-16_ohm_m2": 132, "lowest_plasma_frequency_eV": 0.55, "highest_plasma_frequency_eV": 0.63, "resistivity_times_mean_free_path_along_best_axis_1e-16_ohm_m2": 115, "resistivity_times_mean_free_path_along_worst_axis_1e-16_ohm_m2": 143, "spin_polarisation_of_current_percent": -100}, "structure": {"cell": {"a": 10.429, "c": 9.902}, "sites": [["La", "18f", 0.0572, 0.2635, 0.6571], ["Zr", "3a", 0, 0, 0], ["O", "18f", 0.0432, 0.2278, 0.4023], ["O", "18f", 0.0408, 0.1953, 0.8943]], "relaxed_in": "r²SCAN", "starting_structure": "a calculated one from the Alexandria database"}, "ground_state": {"method": "r²SCAN", "program": "dft", "energy_above_hull_meV_per_atom": 92, "magnetic_order": "ferromagnetic"}, "notes_on_the_results": {"notes": ["The plasma frequency is 0.55 eV in the ab plane and 0.63 along c, with a root mean square of 0.58.", "The resistivity times λ is 143 × 10⁻¹⁶ Ω m² in the ab plane and 115 along c, with a harmonic mean of 132.", "The mean plasma frequency is 0.01 eV for the majority spin and 0.58 eV for the minority spin, which add in squares. In these sums the two spins have 0.00 and 0.31 states per eV and atom. With one relaxation time, the current's spin polarisation is 100%, in favour of the minority spin.", "The remaining notes are on the crystal's structure and ground state.", "The ground state's Fermi level lies about 0.2 eV below a gap of about 4.4 eV, with 2 holes between them for every 19 atoms."]}, "run_times": {"this_property": ["r²SCAN single point with band energies, 5 runs (19 atoms, 324 k-points, spin-polarised): from 25 s (bands at 50 k-points) to 93 s (bands at 320 k-points) on 16 vCPUs (AMD EPYC), summing to 5.5 min.", "BoltzTraP2, band interpolation and Boltzmann transport, 3 runs (19 atoms): from 4 s (14 bands, 50 irreducible k-points) to 6 s (15 bands, 386 irreducible k-points) on 4 vCPUs (AMD EPYC), summing to 14 s.", "Together these used 89 vCPU-minutes."]}}